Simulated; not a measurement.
{"formula": "ZnBeS2", "space_group": "Pmc2_1", "property": "Seebeck coefficient against doping and temperature", "of": {"carriers": "electrons"}, "method": {"name": "Boltzmann equation at a constant relaxation time, on HSE06's bands with spin–orbit coupling, as our own script fitted them to its levels and r²SCAN's", "program": "The DFT code and BoltzTraP2 26.3.1", "known_error": "In our only tests with gaps over 1 eV in r²SCAN, on three oxides and TiCoSb, whose gaps reach 2.2 eV, it fell short of all 14 measured coefficients, typically by a third."}, "notes": ["BoltzTraP2 interpolated the bands from 440 k-points that symmetry leaves distinct, and misses further points near the edges by about 1 meV.", "Each mass is that of one parabolic band with as many electrons and the same conductivity or Seebeck coefficient.", "The values without an axis are for grains of all orientations side by side.", "While one sign of carrier conducts, the coefficient depends on how the relaxation time changes with energy, and not on its length. The second set of values has scattering in proportion to the density of states, which in doped crystals missed measurements by more, nearly always falling short, and sometimes had the wrong sign.", "Doping only moves the Fermi level in the static crystal's bands, which is crude at 10²¹ per cm³. Phonon drag and polarons are left out, and whether the crystal can be so doped or so heated isn't calculated.", "The remaining notes are on the crystal's structure and ground state.", "The gap in r²SCAN is typically 20 to 30% too narrow, by our tests."], "structure": {"cell": {"a": 3.6, "b": 6.298, "c": 5.957}, "sites": [["Zn", "2a", 0, 0.1714, 0], ["Be", "2b", 0.5, 0.34, 0.4966], ["S", "2a", 0, 0.1832, 0.3898], ["S", "2b", 0.5, 0.3544, 0.8529]], "relaxed_in": "r²SCAN", "starting_structure": "a calculated one from the Alexandria database"}, "values": {"net_doping_per_cm3": [1e+18, 1e+19, 1e+20, 1e+21], "seebeck_coefficient_microvolt_per_K": {"300 K": [-501, -306, -138, -50], "600 K": [-614, -417, -232, -99], "900 K": [-688, -490, -298, -142]}, "seebeck_coefficient_with_scattering_by_density_of_states_microvolt_per_K": {"300 K": [-431, -240, -83, -18], "600 K": [-531, -335, -151, -39], "900 K": [-595, -397, -207, -66]}, "seebeck_coefficient_by_axis_microvolt_per_K": {"a": {"300 K": [-520, -325, -158, -67], "600 K": [-657, -460, -274, -127], "900 K": [-736, -538, -345, -173]}, "b": {"300 K": [-501, -306, -134, -49], "600 K": [-608, -411, -224, -98], "900 K": [-681, -484, -292, -140]}, "c": {"300 K": [-494, -300, -133, -38], "600 K": [-601, -404, -217, -77], "900 K": [-664, -467, -274, -114]}}, "conductivity_over_relaxation_time_1e18_per_ohm_m_s": {"300 K": [0.064, 0.64, 6.2, 50], "600 K": [0.06, 0.6, 5.8, 49], "900 K": [0.055, 0.54, 5.4, 47]}, "conductivity_over_relaxation_time_by_axis_1e18_per_ohm_m_s": {"a": {"300 K": [0.028, 0.28, 3.0, 42], "600 K": [0.033, 0.33, 3.5, 43], "900 K": [0.038, 0.38, 3.9, 44]}, "b": {"300 K": [0.081, 0.8, 7.9, 56], "600 K": [0.073, 0.73, 7.0, 55], "900 K": [0.065, 0.65, 6.3, 54]}, "c": {"300 K": [0.084, 0.83, 7.8, 53], "600 K": [0.073, 0.73, 6.9, 49], "900 K": [0.061, 0.61, 5.9, 45]}}, "fermi_level_above_the_conduction_band_bottom_eV": {"300 K": [-0.08, -0.02, 0.07, 0.25], "600 K": [-0.23, -0.11, 0.03, 0.24], "900 K": [-0.4, -0.22, -0.04, 0.21]}, "conductivity_mass_in_electron_masses": {"300 K": [0.44, 0.44, 0.45, 0.56], "600 K": [0.47, 0.47, 0.48, 0.57], "900 K": [0.52, 0.52, 0.53, 0.6]}, "seebeck_mass_in_electron_masses": {"300 K": [1.1, 1.1, 1.2, 1.7], "600 K": [1.3, 1.3, 1.4, 1.8], "900 K": [1.5, 1.5, 1.6, 1.9]}, "highest_power_factor_over_relaxation_time_1e10_W_per_m_K2_s": {"300 K": 14, "600 K": 49, "900 K": 95}, "doping_at_that_power_factor_per_cm3": {"300 K": 4e+20, "600 K": 1e+21, "900 K": 1e+21}, "seebeck_coefficient_at_that_power_factor_microvolt_per_K": {"300 K": -75, "600 K": -99, "900 K": -142}, "with_a_coefficient_of_at_least_100_microvolt_per_K": {"highest_power_factor_over_relaxation_time_1e10_W_per_m_K2_s": {"300 K": 13, "600 K": 48}, "doping_at_that_power_factor_per_cm3": {"300 K": 2e+20, "600 K": 1e+21}, "seebeck_coefficient_at_that_power_factor_microvolt_per_K": {"300 K": -101, "600 K": -101}}, "gap_of_these_bands_eV": 4.38}, "ground_state": {"method": "r²SCAN", "program": "dft", "energy_above_hull_meV_per_atom": 26, "magnetic_order": "none"}, "notes_on_the_results": {"notes": ["The bands are r²SCAN's, corrected by a fit to HSE06's own levels at 83 k-points. Near the edges the fit misses a point that is left out of it by about 9 meV, on average.", "The bands have a gap of 4.38 eV, against a gap of 3.70 eV in r²SCAN with spin–orbit coupling.", "Within 0.3 eV of their bottom, the conduction bands have minima at a point near k = (0.5, 0.5, 0.35) (2 valleys), at the zone-boundary point k = (0.5, 0.5, 0) (one valley, 0.02 eV higher), at Γ (one valley, 0.12 eV higher) and at a point near k = (0, 0, 0.37) (2 valleys, 0.14 eV higher). Here k is in the reciprocal axes of the conventional cell. Valleys with a barrier of under 15 meV between them count as one.", "The highest power factor is sought among the dopings of 10¹⁷ to 10²¹ per cm³ that give the coefficient the carriers' own sign, and leave the Fermi level within 0.5 eV of the gap. At 600 and 900 K it is still rising at one of those limits. At 300 and 600 K its coefficient is under 100 μV/K in size, so the carriers' own conduction of heat would leave a poor thermoelectric."]}, "run_times": {"this_property": ["r²SCAN+SOC single point with band energies, 4 runs (8 atoms, 72 k-points): from 7 s (bands at 62 k-points) to 27 s (bands at 160 k-points) on 16 vCPUs, summing to 66 s.", "r²SCAN+SOC single point with band energies, 2 runs (8 atoms, 72 k-points): 11 s (bands at 16 k-points) and 23 s (bands at 13 k-points) on 4 vCPUs (Intel Xeon).", "Gaussian-process model of a hybrid's correction to the bands, 4 runs: 1 to 3 s each on 4 vCPUs (AMD EPYC), summing to 8 s.", "HSE06+SOC single point with band energies, 3 runs (8 atoms, 54 k-points, light settings): from 36 s to 2.1 min (both of those: bands at 20 k-points) on 16 vCPUs, summing to 4.6 min.", "BoltzTraP2, band interpolation and Boltzmann transport (8 atoms, 18 bands, 440 irreducible k-points): 6 s on 4 vCPUs (AMD EPYC).", "BoltzTraP2, band interpolation and search for valleys (8 atoms, 18 bands, 440 irreducible k-points): 4 s on 4 vCPUs (AMD EPYC).", "Together these used 95 vCPU-minutes."]}}